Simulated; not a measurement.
{"formula": "RaSr5Te6", "space_group": "C2/m", "property": "relaxed structure and formation energy", "method": {"name": "r²SCAN+rVV10", "program": "dft", "known_error": "On compounds with a large volume per atom in our tests, it missed measured formation enthalpies by 0.06 eV per atom and volumes by 1.7% on average."}, "notes": ["A learned potential took the relaxation's first steps, and DFT finished it. No distortion of lower symmetry was looked for, except any that an order of spins or orbitals brings, so the crystal may be unstable against one.", "The values with spin–orbit coupling rest on a further run, with no atom moved. All the others leave it out.", "The hull is built from a list of measured and predicted phases of these elements, in the same method. Most of those were relaxed by a learned potential and then loosely by DFT, which in a few left the potential's cell as it was.", "A label such as Sr1 counts that element's sites, in the structure's order.", "The formation energy is relative to bcc Ra, fcc Sr (ferromagnetic in r²SCAN+rVV10, unlike the real metal; the moments lower that metal by about 8 meV per Sr atom) and trigonal Te.", "Our list of phases has no other structure of this formula, so none was compared.", "Nearly all the compounds of Ra from which the hull is built are copies of like elements' compounds, so a missing competing phase is likelier than usual.", "Radium has no stable isotope, so this crystal is radioactive.", "The gap in r²SCAN+rVV10 is typically 20 to 30% too narrow, by our tests.", "With spin–orbit coupling a gap in r²SCAN+rVV10 is usually too narrow, so it needn't be nearer the real one than the gap without."], "values": {"formation_energy_eV_per_atom": -2.016, "energy_above_hull_meV_per_atom": 16, "cohesive_energy_eV_per_atom": 4.22, "band_gap_eV": 2.09, "gap_is_direct": false, "least_direct_gap_eV": 2.59, "density_g_per_cm3": 5.11, "volume_Å3_per_atom": 38.69, "magnetic_order": "none", "formation_energy_with_spin_orbit_eV_per_atom": -2.009, "band_gap_with_spin_orbit_eV": 1.82, "least_direct_gap_with_spin_orbit_eV": 2.39, "dimensions_of_bonding": 3, "is_polar": false, "nearest_neighbours_Å": {"Sr–Te": 3.28, "Ra–Te": 3.49}, "neighbours": {"Ra": "6 Te at 3.49 Å [RaTe₆ octahedron]", "Sr1": "6 Te (2 at 3.28 and 4 at 3.39 Å) [SrTe₆ octahedron, angles 86 to 94°]", "Sr2": "6 Te (4 at 3.37 and 2 at 3.38 Å) [SrTe₆ octahedron]", "Sr3": "6 Te (2 at 3.29, 2 at 3.37 and 2 at 3.40 Å) [SrTe₆ octahedron, angles 88 to 94°]", "Te1": "5 Sr (1 at 3.28, 2 at 3.37 and 2 at 3.38 Å) and 1 Ra at 3.49 Å", "Te2": "5 Sr at 3.29 to 3.40 Å and 1 Ra at 3.49 Å"}, "lowest_mixture_of_other_formulas": [{"formula": "SrTe", "space_group": "Fm-3m", "share_of_atoms": 0.833, "formation_energy_eV_per_atom": -2.04, "structure_is_from": "the Materials Project"}, {"formula": "RaTe", "space_group": "Fm-3m", "share_of_atoms": 0.167, "formation_energy_eV_per_atom": -1.994, "structure_is_by_analogy": true}], "energy_above_that_mixture_meV_per_atom": 16}, "structure": {"cell": {"a": 8.288, "b": 14.352, "c": 8.283, "beta": 109.53}, "sites": [["Ra", "2a", 0, 0, 0], ["Sr", "2d", 0, 0.5, 0.5], ["Sr", "4g", 0, 0.3325, 0], ["Sr", "4h", 0, 0.1643, 0.5], ["Te", "4i", 0.2596, 0, 0.7436], ["Te", "8j", 0.2416, 0.3275, 0.7431]], "relaxed_in": "r²SCAN+rVV10", "before_relaxation": {"source": "a guess, made by putting other elements into another crystal's structure, with its cell estimated from like compounds, by learned potentials and a fit to DFT's volumes", "space_group": "C2/m", "cell": {"a": 8.297, "b": 14.371, "c": 8.288, "beta": 109.53}, "sites": [["Ra", "2a", 0, 0, 0], ["Sr", "2d", 0, 0.5, 0.5], ["Sr", "4g", 0, 0.332, 0], ["Sr", "4h", 0, 0.1622, 0.5], ["Te", "4i", 0.2633, 0, 0.7418], ["Te", "8j", 0.2384, 0.3251, 0.7407]]}}, "notes_on_the_results": {"notes": ["Through its 6 Te, Ra shares edges with 12 Sr, and corners with 6 Sr. Through their 6 Te, Sr1 and Sr3 each share edges with 2 Ra and 10 Sr, and corners with 2 Ra and 4 Sr (Sr–Te–Sr 176°). Through its 6 Te, Sr2 shares edges with 3 Ra and 9 Sr, and corners with 6 Sr (Sr–Te–Sr 176°).", "The relaxed crystal is itself among the listed phases, one built by analogy with a form of BaSr₅Te₆.", "No moments survive from a start with parallel spins.", "The band gap is indirect, from Γ to the zone-boundary point k = (0, 1, 0). The least direct gap lies at a point near k = (0, 0.8, 0). Here k is in the reciprocal axes of the conventional cell."]}, "run_times": {"relaxation_and_ground_state": ["The learned potential PET-MAD, first guess at the structure, which DFT may not use (12 atoms): 10 s on 4 vCPUs (AMD EPYC).", "r²SCAN+rVV10 single point, 2 runs (12 atoms): 49 s (18 k-points) and 1.9 min (3×3×3 k-mesh, spin-polarised) on 4 vCPUs (Intel Xeon).", "r²SCAN+rVV10 relaxation, 2 runs (12 atoms): 51 s (100 k-points, 2 steps) and 90 s (3×3×3 k-mesh, 6 steps) on 16 vCPUs.", "r²SCAN+rVV10 single point with band energies, 2 runs (12 atoms, 3×3×3 k-mesh): 34 s (bands at 75 k-points) and 35 s (bands at 63 k-points) on 16 vCPUs (Intel Xeon).", "r²SCAN+rVV10+SOC single point with band energies, 2 runs (12 atoms, 18 k-points): 91 s (bands at 12 k-points) and 20 min (with a search for the band edges over many further k-points) on 16 vCPUs (Intel Xeon).", "Together these used 6.8 vCPU-hours."]}}